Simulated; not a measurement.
{"formula": "Mg4In3Bi", "space_group": "Pmma", "property": "plasma frequency and Fermi velocity", "method": {"name": "r²SCAN", "program": "The DFT code and BoltzTraP2 26.3.1", "known_error": "In our tests on 28 metals, its plasma frequencies missed the measured ones by 13% in the median and were mostly too high, most of all in the magnets Fe and FeSn, at 1.7 and 2.6 times the measured."}, "notes": ["The sums over the Fermi surface are at 300 K, without spin–orbit coupling. The plasma frequency is Drude's, unscreened. All electrons are taken to have one mean free path λ, which isn't calculated. Correlations that make electrons heavier are left out."], "caution": "Some of these results are doubtful; see the notes after them.", "values": {"plasma_frequency_eV": 6.29, "rms_fermi_velocity_1e5_m_per_s": 9.29, "resistivity_times_mean_free_path_1e-16_ohm_m2": 12.3, "lowest_plasma_frequency_eV": 5.79, "highest_plasma_frequency_eV": 6.54, "resistivity_times_mean_free_path_along_best_axis_1e-16_ohm_m2": 11.6, "resistivity_times_mean_free_path_along_worst_axis_1e-16_ohm_m2": 13.7}, "structure": {"cell": {"a": 10.435, "b": 6.735, "c": 5.446}, "sites": [["Mg", "4g", 0, 0.2406, 0], ["Mg", "4k", 0.25, 0.2418, 0.3696], ["In", "2c", 0, 0, 0.5], ["In", "2e", 0.25, 0, 0.8727], ["In", "2f", 0.25, 0.5, 0.892], ["Bi", "2d", 0, 0.5, 0.5]], "relaxed_in": "r²SCAN", "starting_structure": "a calculated one from the Alexandria database"}, "ground_state": {"method": "r²SCAN", "program": "dft", "energy_above_hull_meV_per_atom": 98, "magnetic_order": "none"}, "notes_on_the_results": {"notes": ["The plasma frequency is 6.54 eV along a, 6.52 along b and 5.79 along c, with a root mean square of 6.29. On their own k-mesh, these sums have 0.42 states per eV and atom at the Fermi level.", "The resistivity times λ is 11.6 × 10⁻¹⁶ Ω m² along b, 11.6 along a and 13.7 along c, with a harmonic mean of 12.3.", "A check of the slopes at some points suggests that the interpolation makes the plasma frequency about 3% too low."]}, "run_times": {"this_property": ["r²SCAN single point with band energies, 21 runs (16 atoms, 120 k-points): from 14 s (bands at 42 k-points) to 3.2 min (bands at 1,507 k-points) on 16 vCPUs, summing to 29 min.", "BoltzTraP2, band interpolation and Boltzmann transport, 5 runs (16 atoms): from 4 s (8 bands, 42 irreducible k-points) to 24 s (9 bands, 1,694 irreducible k-points) on 4 vCPUs (AMD EPYC), summing to 58 s.", "BoltzTraP2, band interpolation and Boltzmann transport, 2 runs (16 atoms, 9 bands): 70 s (4,522 irreducible k-points) and 8.0 min (12,260 irreducible k-points) on 32 vCPUs (AMD EPYC).", "Together these used 13 vCPU-hours."]}}